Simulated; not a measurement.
{"formula": "HfTiZnIn", "space_group": "P4mm", "property": "orbital make-up of the electronic states", "method": {"name": "r²SCAN, with Löwdin's projections of the states", "program": "our DFT code", "known_error": "In our tests on 61 crystals, our DFT code and VASP agreed within 0.05 eV on a centre and 1 point on a share nine times in ten, but another choice of orbitals often changes a share by 10 to 60% of itself, and typically moves a centre by 0.1 eV, or by 0.3 for an early metal's d and 0.7 for a metal's p."}, "notes": ["Our DFT code projects the states on free atoms' orbitals, made orthogonal by Löwdin's method, and our own script averages over energy, so counts and shares are approximate.", "A shell's centre is the mean energy of the middle 80% of its filled states, over all its element's atoms, and its marks are the means around their 10% and 90% points. Its count includes its share of the bonds, so a formally empty shell has one too.", "In our tests against measurement (in arXiv:1505.05245 and arXiv:2007.11150), r²SCAN put the d states of Zn and Cd 1.6 to 3.2 eV too high.", "Energies are from the Fermi level, and states are counted down to −17 eV. A shell may have gaps between its marks, so its centre is a mean and needn't be a level. Weight in a distant band can pull a mark far out, and the centre too.", "Densities of states are of both spins, and are converged to about 5%, except beside narrow peaks and in dips. Those at the Fermi level are averaged over about 0.1 eV, so beside a steep edge they take in its tail.", "The rest of the states lies in shells that aren't named, such as most elements' outer s, or in no orbital, as between the atoms. Most metals' empty p shells aren't projected on, so their neighbours' counts and shares take in part of that weight.", "These states are calculated without spin–orbit coupling, which would split Hf 5d and In 5p.", "The remaining notes are on the crystal's structure and ground state.", "r²SCAN can give a metal moments that are too large, or that the real one lacks, and can choose the wrong order."], "caution": "The crystal's structure or ground state is in some doubt; see the notes after the results.", "structure": {"cell": {"a": 2.992, "c": 8.264}, "sites": [["Hf", "1a", 0, 0, 0], ["Ti", "1a", 0, 0, 0.4521], ["Zn", "1b", 0.5, 0.5, 0.233], ["In", "1b", 0.5, 0.5, 0.7166]], "relaxed_in": "r²SCAN", "starting_structure": "a calculated one from the Alexandria database"}, "values": {"filled_shells": {"Hf 5d": {"electrons_per_atom": 3.4, "centre_eV": -1.79, "lower_mark_eV": -5.3, "upper_mark_eV": -0.3}, "Ti 3d": {"electrons_per_atom": 3.0, "centre_eV": -1.48, "lower_mark_eV": -4.0, "upper_mark_eV": -0.3}, "Zn 3d": {"electrons_per_atom": 9.9, "centre_eV": -7.24, "lower_mark_eV": -7.5, "upper_mark_eV": -7.0}, "In 5s": {"electrons_per_atom": 1.1, "centre_eV": -6.32, "lower_mark_eV": -9.1, "upper_mark_eV": -2.7}, "In 5p": {"electrons_per_atom": 2.4, "centre_eV": -3.19, "lower_mark_eV": -7.3, "upper_mark_eV": -0.9}}, "states_at_the_fermi_level_per_eV_per_atom": 0.49, "mean_states_per_eV_per_atom_in_ranges_from_the_fermi_level": {"−1.5 to 0 eV": 0.74, "−0.3 to 0 eV": 0.6, "0 to 0.3 eV": 0.44, "0 to 1.5 eV": 0.72}, "shares_at_the_fermi_level_percent": {"Hf 5d": 45, "Ti 3d": 36, "In 5p": 7, "Zn 3d": 1, "In 5s": 1, "the rest": 11}, "states_at_the_fermi_level_per_eV_per_atom_of_its_element": {"Hf 5d": 0.89, "Ti 3d": 0.7, "Zn 3d": 0.016, "In 5s": 0.012, "In 5p": 0.13}}, "ground_state": {"method": "r²SCAN", "program": "our DFT code", "energy_above_hull_meV_per_atom": 43, "magnetic_order": "ferromagnetic", "kind_of_order_is_decided_in_this_method": false}, "notes_on_the_results": {"notes": ["Within 1.5 eV of the Fermi level the density of states, per eV and atom and averaged over about 0.1 eV, is highest (1.14) at +1.35 eV. Within 1.5 eV of the Fermi level it is lowest (0.43) at +0.15 eV.", "The remaining notes are on the crystal's structure and ground state.", "The magnetic order is undecided, since the lowest states are too close to rank with confidence."]}, "run_times": {"this_property": ["Our DFT code, r²SCAN single point with density of states (4 atoms, 720 k-points, 3,872-point k-mesh for the density of states, spin-polarised): 2.0 min on 4 vCPUs (AMD EPYC)."]}}